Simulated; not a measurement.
{"material": "amorphous Mg₀.₈Si₀.₂O₀.₈₇N₀.₂₂ on GaN", "family": "amorphous insulators on GaN and silicon carbide", "design": {"channel": "GaN", "host": "Mg", "guest": "Si", "share": 0.2, "nitrogen": 0.2}, "what": "one cell of amorphous Mg₀.₈Si₀.₂O₀.₈₇N₀.₂₂", "formula": "Mg51N14O56Si13", "method": "Quenched from the melt with the learned potential PET-MAD, which also gave the vibrations, and relaxed with its cell in r²SCAN (our DFT code). The gap with vibrations is from one snapshot, so its difference from the gap at rest is noisy. A gap is at Γ. It passes over one filled level for every 20 anions, and up to as many empty ones that are spread over fewer than ten atoms. The optical permittivity is from r²SCAN in VASP.", "check_against_measurements": {"summary": "Barriers for holes were compared with 18 photoemission values from three groups, mostly of simple oxides on GaN. A change of insulator within one group's values was 0.63 eV off, against 1.03 eV for predicting no change, but among the metal oxides alone it was hardly better than predicting no change. Barriers for electrons failed the same check (1.6 eV off, no better than no change), and oxynitrides, the interface's own dipole and the other properties are unchecked.", "properties": {"barrier for holes": {"bar": "missed, with an error in a change of 0.63 eV, where 0.5 was allowed and predicting no change gives 1.03", "least_change_taken_as_resolved": "0.65 eV"}}, "failed": {"barrier for electrons": "an error in a change of 1.63 eV, against a bar of 0.50 and 1.60 for predicting no change"}}, "known_limit": "Against 12 measured cases on GaN and SiC, ten of this method's conduction edges were within about 0.8 eV, as often high as low. MgO's was about 3 eV too low, and that of an oxide of Al and Ti 1.5 eV too high. So a change in the barrier for electrons between insulators was no better than predicting none.", "caveats": ["By our own rule, a cell is partly crystallised if its cations' strongest Bragg peak is over half a perfect crystal's. Glassy ones have 0.15 to 0.4 of it, and some lie between.", "The hybrid's gaps of these glasses can miss those of real films by about 2 eV either way. Silica's is 9.9 eV against a measured 8.9 (Afanas'ev and Stesmans, 2000), and MgO's barriers on GaN are 2.3 eV for holes and 0.1 for electrons, against a measured 1.2 and 2.8 (Supardan and colleagues, 2019)."], "quench_ps": 14.1, "partly_crystallised": false, "density_g_cm3": 2.762, "optical_permittivity_zz": 3.037, "gap_ev": {"r2scan": 2.699, "hse06": 3.485, "dielectric_dependent_pbe0": 4.844, "dielectric_dependent_pbe0_with_vibrations": 4.59}, "cations": {"Mg": {"anions_around": 4.294, "median_bond_angstrom": 2.036}, "Si": {"anions_around": 4.0, "median_bond_angstrom": 1.66}}, "largest_force_left_ev_angstrom": 0.049, "structure_from_learned_potential": {"lattice_angstrom": [[11.741, 0.0, 0.0], [0.0, 11.741, 0.0], [0.0, 0.0, 11.741]], "sites_fractional": [["Mg", 0.874, 0.5995, 0.7], ["O", 0.8932, 0.9039, 0.6073], ["Si", 0.9536, 0.925, 0.7302], ["Mg", 0.8176, 0.2132, 0.1267], ["Mg", 0.58, 0.3087, 0.4542], ["O", 0.5675, 0.4529, 0.5405], ["O", 0.3019, 0.9338, 0.1214], ["N", 0.1473, 0.2984, 0.9821], ["O", 0.5641, 0.8798, 0.2264], ["N", 0.7606, 0.2989, 0.2627], ["Mg", 0.3681, 0.9462, 0.484], ["O", 0.3987, 0.7194, 0.0957], ["Mg", 0.574, 0.8817, 0.8561], ["Mg", 0.3958, 0.7139, 0.7254], ["Mg", 0.0018, 0.1881, 0.7521], ["O", 0.7586, 0.5028, 0.3669], ["Mg", 0.3111, 0.4179, 0.4798], ["Mg", 0.6597, 0.4687, 0.2318], ["Mg", 0.4289, 0.9891, 0.2223], ["O", 0.9563, 0.4366, 0.9202], ["Mg", 0.6385, 0.6337, 0.7921], ["Mg", 0.1706, 0.0707, 0.6396], ["O", 0.333, 0.0533, 0.3518], ["O", 0.239, 0.7414, 0.6446], ["Si", 0.5851, 0.0891, 0.5182], ["Mg", 0.8905, 0.9003, 0.4272], ["N", 0.0204, 0.9836, 0.0256], ["Mg", 0.1766, 0.5431, 0.3305], ["Si", 0.8494, 0.3233, 0.6167], ["N", 0.3201, 0.3552, 0.877], ["Mg", 0.7663, 0.66, 0.4403], ["O", 0.047, 0.8337, 0.4243], ["O", 0.2367, 0.5277, 0.0203], ["N", 0.6068, 0.1398, 0.3872], ["N", 0.8166, 0.6163, 0.873], ["Mg", 0.6095, 0.1171, 0.9695], ["O", 0.1956, 0.7947, 0.911], ["Mg", 0.0419, 0.8243, 0.9559], ["O", 0.1453, 0.1911, 0.2952], ["O", 0.7632, 0.3193, 0.5012], ["O", 0.9091, 0.0513, 0.7648], ["Mg", 0.1613, 0.5962, 0.6243], ["O", 0.1661, 0.4929, 0.7547], ["O", 0.6974, 0.4077, 0.0056], ["O", 0.9636, 0.2971, 0.1078], ["O", 0.705, 0.0547, 0.595], ["O", 0.3279, 0.033, 0.637], ["O", 0.9099, 0.4479, 0.6291], ["Si", 0.9212, 0.5702, 0.9621], ["Mg", 0.5698, 0.7548, 0.1057], ["Mg", 0.8315, 0.6736, 0.2108], ["N", 0.8948, 0.5614, 0.1033], ["N", 0.296, 0.1133, 0.922], ["Mg", 0.8672, 0.0813, 0.5823], ["Mg", 0.6491, 0.1525, 0.7218], ["Mg", 0.2907, 0.7899, 0.2179], ["O", 0.0918, 0.9295, 0.6978], ["Mg", 0.4033, 0.1944, 0.0342], ["Mg", 0.1435, 0.2955, 0.1739], ["Mg", 0.1124, 0.361, 0.64], ["O", 0.6826, 0.806, 0.7546], ["Si", 0.5655, 0.3953, 0.9567], ["O", 0.348, 0.5805, 0.8233], ["Si", 0.2323, 0.229, 0.8645], ["O", 0.5859, 0.6714, 0.9478], ["N", 0.1684, 0.2178, 0.736], ["O", 0.3021, 0.2543, 0.4518], ["Mg", 0.8983, 0.0693, 0.9376], ["Mg", 0.9434, 0.4321, 0.2098], ["O", 0.571, 0.0518, 0.8264], ["O", 0.7631, 0.1655, 0.9772], ["O", 0.0057, 0.6537, 0.6075], ["Mg", 0.1872, 0.6259, 0.8825], ["Mg", 0.2395, 0.8631, 0.7658], ["O", 0.9456, 0.3791, 0.3802], ["Mg", 0.3568, 0.2125, 0.6095], ["Mg", 0.707, 0.8783, 0.6069], ["N", 0.1403, 0.6977, 0.2497], ["O", 0.5761, 0.6607, 0.4443], ["O", 0.5255, 0.1049, 0.1249], ["O", 0.5223, 0.6335, 0.6651], ["O", 0.8991, 0.0678, 0.4182], ["O", 0.6712, 0.6329, 0.1759], ["Si", 0.2594, 0.3934, 0.0033], ["Mg", 0.0831, 0.7992, 0.5788], ["O", 0.1476, 0.4831, 0.4976], ["Mg", 0.3421, 0.836, 0.9854], ["O", 0.1478, 0.0947, 0.482], ["Mg", 0.7098, 0.5774, 0.0185], ["Mg", 0.0155, 0.1917, 0.4266], ["N", 0.531, 0.2028, 0.6014], ["Mg", 0.4076, 0.4383, 0.2075], ["Mg", 0.6661, 0.9742, 0.1431], ["Si", 0.0254, 0.7472, 0.318], ["O", 0.4871, 0.4658, 0.05], ["Mg", 0.0999, 0.5914, 0.1151], ["O", 0.9469, 0.2307, 0.8952], ["O", 0.7307, 0.6082, 0.5991], ["Mg", 0.4067, 0.0298, 0.7928], ["Mg", 0.5799, 0.2204, 0.2416], ["O", 0.801, 0.0563, 0.1912], ["Mg", 0.9792, 0.5235, 0.4864], ["Mg", 0.7777, 0.7921, 0.8893], ["Mg", 0.1888, 0.019, 0.0303], ["O", 0.9343, 0.643, 0.3635], ["O", 0.5324, 0.3717, 0.2882], ["O", 0.384, 0.8123, 0.3695], ["Si", 0.8062, 0.3721, 0.3765], ["Mg", 0.9379, 0.9661, 0.169], ["Si", 0.2384, 0.1465, 0.3894], ["O", 0.5339, 0.9552, 0.5136], ["Mg", 0.7887, 0.3145, 0.8909], ["O", 0.7661, 0.2859, 0.725], ["O", 0.6789, 0.8878, 0.0002], ["O", 0.1095, 0.4521, 0.2112], ["O", 0.9239, 0.8196, 0.2453], ["N", 0.4059, 0.8573, 0.8242], ["Mg", 0.7686, 0.1256, 0.3399], ["O", 0.3139, 0.3275, 0.1176], ["O", 0.5327, 0.2625, 0.9558], ["N", 0.9598, 0.2329, 0.5948], ["Mg", 0.5789, 0.8409, 0.3878], ["O", 0.7415, 0.8259, 0.444], ["O", 0.5703, 0.447, 0.8274], ["Mg", 0.5196, 0.3767, 0.682], ["Si", 0.3049, 0.4541, 0.7689], ["Mg", 0.4323, 0.6055, 0.976], ["O", 0.3407, 0.5196, 0.3448], ["O", 0.9289, 0.8386, 0.8316], ["Mg", 0.4221, 0.6552, 0.386], ["Si", 0.0074, 0.3205, 0.9777], ["N", 0.3485, 0.3973, 0.647], ["O", 0.0397, 0.6468, 0.9586], ["Si", 0.597, 0.5851, 0.5613]]}, "structure_after_r2scan": {"lattice_angstrom": [[12.058, 0.257, -0.275], [0.257, 11.708, -0.272], [-0.275, -0.272, 11.5]], "sites_fractional": [["Mg", 0.8786, 0.6041, 0.7016], ["O", 0.8879, 0.9023, 0.6015], ["Si", 0.9566, 0.9257, 0.7245], ["Mg", 0.8139, 0.225, 0.1154], ["Mg", 0.5882, 0.3092, 0.4479], ["O", 0.5727, 0.4472, 0.552], ["O", 0.2994, 0.932, 0.1298], ["N", 0.1426, 0.3088, 0.9839], ["O", 0.5645, 0.8686, 0.2253], ["N", 0.7545, 0.2957, 0.2591], ["Mg", 0.3797, 0.9448, 0.4895], ["O", 0.3959, 0.7166, 0.094], ["Mg", 0.5669, 0.8984, 0.8478], ["Mg", 0.3911, 0.7052, 0.7333], ["Mg", 0.0027, 0.1797, 0.7563], ["O", 0.7851, 0.5068, 0.3606], ["Mg", 0.2979, 0.4133, 0.4767], ["Mg", 0.6636, 0.4609, 0.2206], ["Mg", 0.4318, 0.9837, 0.2239], ["O", 0.9536, 0.4461, 0.915], ["Mg", 0.6523, 0.6635, 0.7974], ["Mg", 0.1673, 0.0789, 0.6168], ["O", 0.3408, 0.0421, 0.3589], ["O", 0.2373, 0.7318, 0.6429], ["Si", 0.5898, 0.0915, 0.5093], ["Mg", 0.8842, 0.8904, 0.4229], ["N", 0.0181, 0.9892, 0.036], ["Mg", 0.175, 0.5555, 0.334], ["Si", 0.8514, 0.3261, 0.6158], ["N", 0.3162, 0.3467, 0.8799], ["Mg", 0.7382, 0.6495, 0.4431], ["O", 0.046, 0.8352, 0.4274], ["O", 0.2353, 0.5302, 0.0235], ["N", 0.6105, 0.1354, 0.3759], ["N", 0.815, 0.6326, 0.8725], ["Mg", 0.6227, 0.101, 0.9771], ["O", 0.1965, 0.7889, 0.9069], ["Mg", 0.0501, 0.8312, 0.9589], ["O", 0.1834, 0.1544, 0.2321], ["O", 0.7695, 0.3281, 0.4939], ["O", 0.9091, 0.0517, 0.7647], ["Mg", 0.1599, 0.5892, 0.6268], ["O", 0.1659, 0.4874, 0.7553], ["O", 0.7004, 0.4151, 0.0281], ["O", 0.9577, 0.3115, 0.1077], ["O", 0.7047, 0.0595, 0.5987], ["O", 0.3246, 0.0437, 0.6258], ["O", 0.9204, 0.4461, 0.6293], ["Si", 0.9217, 0.5827, 0.9611], ["Mg", 0.5575, 0.7341, 0.12], ["Mg", 0.8338, 0.6747, 0.2254], ["N", 0.8972, 0.5744, 0.1022], ["N", 0.2852, 0.1108, 0.9304], ["Mg", 0.8592, 0.0816, 0.581], ["Mg", 0.639, 0.1608, 0.7296], ["Mg", 0.2943, 0.7901, 0.2193], ["O", 0.0895, 0.9333, 0.6893], ["Mg", 0.4051, 0.1821, 0.0384], ["Mg", 0.1547, 0.3016, 0.1724], ["Mg", 0.0862, 0.3604, 0.6545], ["O", 0.6816, 0.8221, 0.7517], ["Si", 0.5723, 0.3786, 0.985], ["O", 0.3468, 0.5702, 0.8243], ["Si", 0.2244, 0.2265, 0.868], ["O", 0.5852, 0.6658, 0.9525], ["N", 0.1586, 0.2171, 0.7358], ["O", 0.2956, 0.2548, 0.4239], ["Mg", 0.8999, 0.0787, 0.9382], ["Mg", 0.9534, 0.4514, 0.2158], ["O", 0.5491, 0.0699, 0.8271], ["O", 0.7596, 0.1752, 0.9564], ["O", 0.0052, 0.6527, 0.6108], ["Mg", 0.1858, 0.6221, 0.8862], ["Mg", 0.2336, 0.8613, 0.7675], ["O", 0.9515, 0.361, 0.3754], ["Mg", 0.3635, 0.2098, 0.5869], ["Mg", 0.707, 0.8858, 0.6019], ["N", 0.1486, 0.7089, 0.2445], ["O", 0.5706, 0.651, 0.4577], ["O", 0.5193, 0.0783, 0.1249], ["O", 0.527, 0.6291, 0.684], ["O", 0.8919, 0.061, 0.4117], ["O", 0.6767, 0.6315, 0.1888], ["Si", 0.2576, 0.3944, 0.0063], ["Mg", 0.0838, 0.791, 0.5786], ["O", 0.1448, 0.4856, 0.4911], ["Mg", 0.3376, 0.8422, 0.9867], ["O", 0.1429, 0.1121, 0.4505], ["Mg", 0.7199, 0.5843, 0.0232], ["Mg", 0.9977, 0.1895, 0.4302], ["N", 0.5317, 0.2054, 0.5906], ["Mg", 0.4103, 0.441, 0.2139], ["Mg", 0.6564, 0.9665, 0.1485], ["Si", 0.0336, 0.7507, 0.312], ["O", 0.4896, 0.4695, 0.0554], ["Mg", 0.1024, 0.5944, 0.1132], ["O", 0.9448, 0.2363, 0.8957], ["O", 0.7287, 0.6051, 0.609], ["Mg", 0.39, 0.0356, 0.7948], ["Mg", 0.5779, 0.2206, 0.2227], ["O", 0.7891, 0.0606, 0.1737], ["Mg", 0.9812, 0.5249, 0.4804], ["Mg", 0.7881, 0.8198, 0.8864], ["Mg", 0.1806, 0.0405, 0.0753], ["O", 0.9673, 0.6328, 0.3474], ["O", 0.5405, 0.3775, 0.2901], ["O", 0.3939, 0.8062, 0.3756], ["Si", 0.8144, 0.3685, 0.3691], ["Mg", 0.9277, 0.9683, 0.171], ["Si", 0.2418, 0.1393, 0.3626], ["O", 0.5432, 0.9567, 0.5096], ["Mg", 0.7761, 0.3246, 0.8842], ["O", 0.7676, 0.2982, 0.7164], ["O", 0.6829, 0.9211, 0.9839], ["O", 0.1133, 0.4574, 0.212], ["O", 0.9206, 0.821, 0.2483], ["N", 0.4009, 0.861, 0.8223], ["Mg", 0.7656, 0.1287, 0.3287], ["O", 0.3173, 0.3323, 0.1212], ["O", 0.5505, 0.2571, 0.0394], ["N", 0.9546, 0.2258, 0.5973], ["Mg", 0.5736, 0.8317, 0.3863], ["O", 0.7389, 0.813, 0.4372], ["O", 0.5804, 0.3662, 0.8442], ["Mg", 0.517, 0.3673, 0.6814], ["Si", 0.3022, 0.4423, 0.7694], ["Mg", 0.4354, 0.6016, 0.973], ["O", 0.3362, 0.52, 0.353], ["O", 0.938, 0.8395, 0.8244], ["Mg", 0.4152, 0.6501, 0.4073], ["Si", 0.0035, 0.3309, 0.9788], ["N", 0.3496, 0.3895, 0.6443], ["O", 0.0384, 0.6521, 0.9569], ["Si", 0.5976, 0.5783, 0.5769]]}, "run_times": ["r²SCAN and HSE06 on the channel's crystal in our DFT code (4 atoms): 11 s on 16 vCPUs (Intel Xeon).", "melt, quench and vibrations of the glass with PET-MAD, 6 runs (134 atoms): 1,095 to 1,670 s each on 4 vCPUs (Intel Xeon).", "r²SCAN relaxation of the glass in our DFT code, 6 runs (134 atoms): 159 to 777 s each on 16 vCPUs (AMD EPYC, Intel Xeon).", "levels of the glass in our DFT code, once with HSE06 and twice with dielectric-dependent PBE0, 6 runs (134 atoms): 255 to 763 s each on 16 vCPUs (AMD EPYC, Intel Xeon).", "melt and quench of the insulator on the channel with PET-MAD, 10 runs (314 atoms): 781 to 4,268 s each on 16 vCPUs (AMD EPYC, Intel Xeon).", "r²SCAN relaxation of the stack in our DFT code, 10 runs (404 atoms): 307 to 988 s each on 16 vCPUs (AMD EPYC, Intel Xeon)."]}